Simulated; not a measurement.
{"formula": "La2RhPd3Sn2", "space_group": "P3m1", "property": "plasma frequency and Fermi velocity", "method": {"name": "r²SCAN", "program": "The DFT code and BoltzTraP2 26.3.1", "known_error": "In our tests on 28 metals, its plasma frequencies missed the measured ones by 13% in the median and were mostly too high, most of all in the magnets Fe and FeSn, at 1.7 and 2.6 times the measured."}, "notes": ["BoltzTraP2 interpolated the bands from 396 irreducible k-points. The sums over the Fermi surface are at 300 K, without spin–orbit coupling. The plasma frequency is Drude's, unscreened. All electrons are taken to have one mean free path λ, which isn't calculated. Correlations that make electrons heavier are left out."], "structure": {"cell": {"a": 4.618, "c": 9.493}, "sites": [["La", "1a", 0, 0, 0], ["La", "1b", "1/3", "2/3", 0.4908], ["Rh", "1a", 0, 0, 0.3119], ["Pd", "1a", 0, 0, 0.6758], ["Pd", "1b", "1/3", "2/3", 0.1701], ["Pd", "1b", "1/3", "2/3", 0.8219], ["Sn", "1c", "2/3", "1/3", 0.2566], ["Sn", "1c", "2/3", "1/3", 0.749]], "relaxed_in": "r²SCAN", "starting_structure": "a calculated one from the Open Quantum Materials Database"}, "values": {"plasma_frequency_eV": 4.6, "rms_fermi_velocity_1e5_m_per_s": 5.36, "resistivity_times_mean_free_path_1e-16_ohm_m2": 13.6, "lowest_plasma_frequency_eV": 2.8, "highest_plasma_frequency_eV": 5.27, "resistivity_times_mean_free_path_along_best_axis_1e-16_ohm_m2": 10.8, "resistivity_times_mean_free_path_along_worst_axis_1e-16_ohm_m2": 27.6}, "ground_state": {"method": "r²SCAN", "program": "dft", "energy_above_hull_meV_per_atom": 37, "magnetic_order": "none"}, "notes_on_the_results": {"notes": ["The plasma frequency is 5.27 eV in the ab plane and 2.80 along c, with a root mean square of 4.60. On their own k-mesh, these sums have 0.62 states per eV and atom at the Fermi level.", "The resistivity times λ is 10.8 × 10⁻¹⁶ Ω m² in the ab plane and 27.6 along c, with a harmonic mean of 13.6."]}, "run_times": {"this_property": ["r²SCAN single point with band energies (8 atoms, 375 k-points, bands at 58 k-points): 30 s on 4 vCPUs (AMD EPYC).", "r²SCAN single point with band energies, 4 runs (8 atoms, 375 k-points): from 16 s (bands at 144 k-points) to 30 s (bands at 396 k-points) on 16 vCPUs (AMD EPYC), summing to 91 s.", "BoltzTraP2, band interpolation and Boltzmann transport, 3 runs (8 atoms, 6 bands): from 5 s (58 irreducible k-points) to 8 s (396 irreducible k-points) on 4 vCPUs (AMD EPYC), summing to 18 s.", "Together these used 27 vCPU-minutes."]}}